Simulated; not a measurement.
{"formula": "KCu3Te2", "space_group": "C2/m", "property": "point defect", "of": {"defect": "Ba on K's site"}, "method": {"name": "r²SCAN supercell at one k-point, searched from several starting structures in PBEsol, corrected for its size, and set against HSE06's band edges", "program": "VASP 6.6.1, with our DFT code for the band edges and the permittivity, and pydefect 0.10.1 for the correction", "known_error": "Twenty donors' levels were 0.15 eV from measured ones on average, but the seven deeper than 0.1 eV were 0.4 off and the worst 1.4; formation energies were 0.5 eV off for Schottky and Frenkel pairs, nearly all in halides, and a like calculation of neutral oxygen vacancies was 0.8 eV off."}, "notes": ["Charges from +1 to −1 were calculated, in a supercell of 48 atoms whose images lie 9.8 Å apart. There, at one mean-value k-point, away from Γ, VASP relaxed ten defect structures with PBEsol, and then, with r²SCAN, the best at each charge that the defect held. A relaxation stops, often at its first step in the second functional, once it is predicted to gain under 4 meV more in the first or 8 meV in the second, and that gain is counted. One that runs out of steps may have up to 50 meV left. The size correction (after Kumagai and Oba) uses a static permittivity taken as 10 to 20 by axis. In our DFT code's perturbation theory with r²SCAN a polar vibration is too near zero in frequency to fix the permittivity, and that vibration is taken as real and very soft.", "The band edges are HSE06's, by our DFT code, 1.4 eV apart. Aligned by the mean electrostatic potential, HSE06's valence-band top lies 0.41 eV below r²SCAN's, and its conduction-band bottom 0.07 eV above r²SCAN's, whose gap is 0.88 eV with the supercell's settings. These values leave out spin–orbit coupling, which narrows the ground state's gap by 0.06 eV. Unless it is said below, a deep level stays put while those edges move, so its depth changes by that edge's shift.", "Only the nearest neighbours are listed, so longer bonds may be left out.", "The remaining notes are on the crystal's structure and ground state.", "r²SCAN puts Cu's and Ag's filled d levels too high, so such a compound's gap is typically 0.6 to 1.1 eV too narrow, and can close."], "caution": "Some of these results are doubtful; see the notes after them.", "structure": {"cell": {"a": 16.455, "b": 4.233, "c": 8.694, "beta": 111.02}, "sites": [["K", "4i", 0.1312, 0, 0.0438], ["Cu", "4i", 0.0863, 0, 0.4147], ["Cu", "4i", 0.3004, 0, 0.5227], ["Cu", "4i", 0.4173, 0, 0.4094], ["Te", "4i", 0.2034, 0, 0.6993], ["Te", "4i", 0.4782, 0, 0.7513]], "relaxed_in": "r²SCAN", "starting_structure": "a measured one from the Crystallography Open Database"}, "values": {"stable_charges": null, "transition_levels": null, "formation_energy_with_fermi_level_at_valence_band_top_eV": null, "formation_energy_with_fermi_level_in_mid_gap_eV": null}, "ground_state": {"method": "r²SCAN", "program": "our DFT code", "energy_above_hull_meV_per_atom": 20, "magnetic_order": "none"}, "notes_on_the_results": {"notes": ["The defect's levels aren't settled, since at a charge of −1 the whole cell rearranged. Started from the same rearrangement, the perfect supercell gains nothing that matters in PBEsol, so the rearrangement is the defect's own, and reaches too far for this cell.", "The study goes on without counting those runs of the defect, so none of the numbers below is settled. That leaves no calculated state at a charge of −1, though one there may be stable. It may lie far lower, so any formation energy below may be far too high, and any charge beyond those that were calculated is a guess. As the Fermi level rises through the gap, the defect's charge goes from +1 to 0. (+1/0) is shallow: no deeper state of its electron was found, and a hydrogen-like model with a calculated band mass of 0.19 free-electron masses binds it by roughly 0.015 eV.", "At a charge of +1, it has 7 Te at 3.55 to 3.60 Å, 7 Cu at 3.58 to 4.28 Å and 3 K at 4.18 to 4.32 Å, where K had 7 Te at 3.54 to 3.63 Å, 7 Cu at 3.56 to 4.30 Å and 3 K at 4.11 to 4.23 Å.", "Formation energy, not settled: 1.30 eV with the Fermi level in mid-gap (0.62 eV at the valence-band top and 1.96 eV at the conduction-band bottom), under the conditions of growth that favour the defect most, with chemical potentials, counted from the elements at 0 K, of −4.02 eV for Ba and −2.07 eV for K, in equilibrium with elemental Cu, solid KCu₂Te₂ (structure by analogy), solid BaTe from the Materials Project and solid Cu₇Te₄ from OQMD. These energies put the crystal 20 meV per atom above its competing phases of other formulas, which is within the functional's error, so it is taken as level with them, which narrows the chemical potentials' range or fixes them.", "At a charge of −1 at least one starting structure didn't settle, or rearranged the whole cell, and is left out. At a charge of −1 the extra electrons spread widely from each of the search's usual starting structures that settled in PBEsol, whose conduction band lies too low. So four distorted starting structures were relaxed again at a k-point where that band lies 0.30 eV higher. The lowest structure that kept those electrons localised is the best at that charge back at the usual k-point, but its distortion reaches too far for this cell. A DX centre isn't ruled out.", "These further numbers aren't settled. A state at a charge of −1 isn't counted, since the whole cell rearranged. If it is counted, then by r²SCAN's own states, at +1 and −1, (+1/−1) lies 0.46 eV below the conduction-band bottom. In PBEsol the perfect supercell rearranges too, and falls by 0.26 eV, so a rearranged cell's energy may include a gain that isn't the defect's.", "The test by which the rearrangement is called the defect's own counts from a perfect supercell that had already rearranged with no defect. By PBEsol, that cell's atoms had moved by 0.28 Å in the root mean square, and it had fallen by 0.26 eV (5 meV per atom). So at the search's rough settings the crystal itself isn't stable, and the rearrangement may not be the defect's own."]}, "run_times": {"this_property": ["Our DFT code, r²SCAN single point (12 atoms, 36 k-points): 8 s on 4 vCPUs (Intel Xeon 6975P-C).", "Our DFT code, HSE06 single point with band energies (12 atoms, 60 k-points, bands at 3 k-points): 1.7 min on 16 vCPUs (AMD EPYC 9R45).", "Our DFT code, HSE06 single point (12 atoms, 60 k-points): 71 s on 16 vCPUs (AMD EPYC 9R45).", "Our DFT code, r²SCAN single point with band energies (12 atoms, 80 k-points, bands at 4 k-points): 5 s on 16 vCPUs (Intel Xeon).", "Our DFT code, r²SCAN DFPT Γ-point phonons, permittivity and Born charges with their ground state (12 atoms, 96 k-points, further k-points of its own for the field's response): 2.1 min on 16 vCPUs (Intel Xeon).", "pydefect, finite-size charge corrections, 11 runs: 2 to 3 s each on 4 vCPUs, summing to 30 s.", "Its runs, timed or not, include those on the perfect crystal, and any on an element, but not those behind its hull of competing phases."]}}